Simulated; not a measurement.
{"material": "amorphous Hf₀.₇Tb₀.₃O₁.₈₅ on GaN", "family": "amorphous insulators on GaN and silicon carbide", "design": {"channel": "GaN", "host": "Hf", "guest": "Tb", "share": 0.3, "nitrogen": 0}, "what": "one cell of amorphous Hf₀.₇Tb₀.₃O₁.₈₅", "formula": "Hf24Tb10O63", "method": "Quenched from the melt with the learned potential PET-MAD, which also gave the vibrations, and relaxed with its cell in r²SCAN (our DFT code). The gap with vibrations is from one snapshot, so its difference from the gap at rest is noisy. A gap is at Γ. It passes over one filled level for every 20 anions, and up to as many empty ones that are spread over fewer than ten atoms. The optical permittivity is from r²SCAN in VASP.", "check_against_measurements": {"summary": "Barriers for holes were compared with 18 photoemission values from three groups, mostly of simple oxides on GaN. A change of insulator within one group's values was 0.63 eV off, against 1.03 eV for predicting no change, but among the metal oxides alone it was hardly better than predicting no change. Barriers for electrons failed the same check (1.6 eV off, no better than no change), and oxynitrides, the interface's own dipole and the other properties are unchecked.", "properties": {"barrier for holes": {"bar": "missed, with an error in a change of 0.63 eV, where 0.5 was allowed and predicting no change gives 1.03", "least_change_taken_as_resolved": "0.65 eV"}}, "failed": {"barrier for electrons": "an error in a change of 1.63 eV, against a bar of 0.50 and 1.60 for predicting no change"}}, "known_limit": "Against 12 measured cases on GaN and SiC, ten of this method's conduction edges were within about 0.8 eV, as often high as low. MgO's was about 3 eV too low, and that of an oxide of Al and Ti 1.5 eV too high. So a change in the barrier for electrons between insulators was no better than predicting none. Where our DFT code holds a lanthanide's 4f shell in the core, it uses pslibrary's PAW files with an added f projector. That projector was set by agreement with VASP, so a repeat in VASP isn't wholly independent.", "caveats": ["The learned potential treated Tb as Y. DFT has Tb with its 4f shell in the core, so the edges leave out any 4f levels.", "By our own rule, a cell is partly crystallised if its cations' strongest Bragg peak is over half a perfect crystal's. Glassy ones have 0.15 to 0.4 of it, and some lie between.", "The hybrid's gaps of these glasses can miss those of real films by about 2 eV either way. Silica's is 9.9 eV against a measured 8.9 (Afanas'ev and Stesmans, 2000), and MgO's barriers on GaN are 2.3 eV for holes and 0.1 for electrons, against a measured 1.2 and 2.8 (Supardan and colleagues, 2019)."], "quench_ps": 13.8, "partly_crystallised": false, "density_g_cm3": 8.565, "optical_permittivity_zz": 3.973, "gap_ev": {"r2scan": 4.426, "hse06": 5.482, "dielectric_dependent_pbe0": 6.248, "dielectric_dependent_pbe0_with_vibrations": 6.137}, "cations": {"Hf": {"anions_around": 6.125, "median_bond_angstrom": 2.088}, "Tb": {"anions_around": 6.9, "median_bond_angstrom": 2.319}}, "largest_force_left_ev_angstrom": 0.033, "structure_from_learned_potential": {"lattice_angstrom": [[11.023, 0.0, 0.0], [0.0, 11.023, 0.0], [0.0, 0.0, 11.023]], "sites_fractional": [["Hf", 0.3208, 0.548, 0.9908], ["O", 0.5325, 0.0398, 0.8155], ["Hf", 0.4807, 0.14, 0.245], ["O", 0.6228, 0.5351, 0.3294], ["O", 0.9449, 0.3643, 0.93], ["O", 0.9615, 0.5443, 0.4679], ["Hf", 0.0361, 0.0422, 0.0795], ["Hf", 0.4163, 0.5365, 0.7213], ["Hf", 0.4613, 0.1785, 0.7153], ["Hf", 0.9217, 0.741, 0.0905], ["Hf", 0.1861, 0.2001, 0.3032], ["Tb", 0.6649, 0.8996, 0.7337], ["Tb", 0.9908, 0.3389, 0.5179], ["O", 0.3155, 0.6466, 0.6368], ["O", 0.0371, 0.5508, 0.8347], ["O", 0.7157, 0.983, 0.506], ["O", 0.9137, 0.1768, 0.0854], ["O", 0.1843, 0.2427, 0.8766], ["Hf", 0.9105, 0.9768, 0.5949], ["O", 0.9921, 0.0648, 0.8965], ["O", 0.2876, 0.4597, 0.83], ["O", 0.0763, 0.3334, 0.328], ["O", 0.995, 0.7046, 0.2591], ["O", 0.2073, 0.8432, 0.4423], ["Tb", 0.3805, 0.7903, 0.2664], ["O", 0.2107, 0.0304, 0.9936], ["Hf", 0.074, 0.8623, 0.3127], ["O", 0.6245, 0.0341, 0.1711], ["O", 0.9196, 0.5528, 0.0874], ["Tb", 0.8508, 0.1951, 0.8496], ["O", 0.4169, 0.125, 0.0721], ["O", 0.1956, 0.1446, 0.4727], ["O", 0.8324, 0.8167, 0.6634], ["O", 0.9374, 0.89, 0.4309], ["O", 0.0457, 0.7089, 0.6477], ["Hf", 0.2545, 0.8544, 0.0017], ["O", 0.7747, 0.3563, 0.5119], ["O", 0.202, 0.8755, 0.8173], ["O", 0.5701, 0.8194, 0.3404], ["O", 0.5698, 0.1457, 0.4039], ["Hf", 0.2452, 0.002, 0.5536], ["O", 0.8855, 0.7042, 0.906], ["O", 0.2091, 0.6822, 0.9455], ["O", 0.6511, 0.8641, 0.9333], ["Hf", 0.759, 0.204, 0.175], ["O", 0.8068, 0.5346, 0.7097], ["O", 0.1491, 0.2086, 0.1189], ["Hf", 0.1079, 0.3902, 0.7876], ["O", 0.76, 0.6888, 0.448], ["O", 0.1437, 0.4378, 0.6127], ["Tb", 0.5933, 0.6964, 0.0264], ["O", 0.9836, 0.2813, 0.7118], ["O", 0.2106, 0.823, 0.1777], ["O", 0.4698, 0.6093, 0.8802], ["O", 0.4001, 0.9936, 0.3283], ["O", 0.9123, 0.1449, 0.5209], ["O", 0.3533, 0.2755, 0.2733], ["Hf", 0.5722, 0.6651, 0.4609], ["O", 0.5787, 0.5605, 0.6137], ["O", 0.7519, 0.7355, 0.1625], ["O", 0.6806, 0.5111, 0.999], ["O", 0.2024, 0.4288, 0.0627], ["Hf", 0.8729, 0.6542, 0.5901], ["O", 0.3998, 0.6233, 0.384], ["Hf", 0.5375, 0.9604, 0.4623], ["Hf", 0.6663, 0.399, 0.6536], ["Tb", 0.7712, 0.8985, 0.3042], ["O", 0.7956, 0.1077, 0.3165], ["Hf", 0.153, 0.058, 0.8167], ["Tb", 0.0111, 0.3685, 0.123], ["O", 0.1081, 0.0356, 0.2596], ["Hf", 0.5907, 0.34, 0.9803], ["O", 0.4351, 0.8669, 0.0482], ["Hf", 0.2972, 0.2628, 0.0149], ["O", 0.454, 0.2596, 0.8818], ["Hf", 0.0634, 0.7318, 0.8331], ["O", 0.0498, 0.8455, 0.9956], ["O", 0.7091, 0.3586, 0.8279], ["Hf", 0.5549, 0.0093, 0.996], ["O", 0.0848, 0.9909, 0.6497], ["O", 0.4296, 0.4025, 0.0546], ["O", 0.4241, 0.6304, 0.1321], ["O", 0.6332, 0.2076, 0.6369], ["O", 0.2819, 0.1218, 0.7051], ["O", 0.5528, 0.8142, 0.579], ["Tb", 0.1697, 0.6171, 0.5233], ["O", 0.8034, 0.0423, 0.7303], ["O", 0.8326, 0.3618, 0.2286], ["O", 0.4266, 0.0266, 0.5828], ["Hf", 0.7372, 0.174, 0.4831], ["Tb", 0.8215, 0.5551, 0.2952], ["Hf", 0.8487, 0.516, 0.9028], ["O", 0.6835, 0.1776, 0.9892], ["O", 0.9247, 0.9189, 0.1736], ["O", 0.5915, 0.2947, 0.1772], ["O", 0.4755, 0.3658, 0.6681], ["Tb", 0.4616, 0.4639, 0.253]]}, "structure_after_r2scan": {"lattice_angstrom": [[10.998, -0.565, 0.302], [-0.565, 10.768, 0.104], [0.302, 0.104, 11.305]], "sites_fractional": [["Hf", 0.3268, 0.5568, 0.985], ["O", 0.5297, 0.0351, 0.8081], ["Hf", 0.4638, 0.1383, 0.2415], ["O", 0.5891, 0.512, 0.3629], ["O", 0.9366, 0.371, 0.937], ["O", 0.0131, 0.5887, 0.471], ["Hf", 0.0066, 0.0335, 0.0791], ["Hf", 0.4427, 0.5249, 0.7235], ["Hf", 0.4737, 0.1723, 0.7079], ["Hf", 0.9045, 0.7232, 0.1035], ["Hf", 0.1564, 0.1968, 0.3053], ["Tb", 0.6572, 0.8963, 0.7293], ["Tb", 0.0024, 0.3735, 0.525], ["O", 0.3869, 0.6218, 0.597], ["O", 0.0424, 0.555, 0.8352], ["O", 0.7254, 0.9993, 0.5056], ["O", 0.8964, 0.1756, 0.0778], ["O", 0.1749, 0.2472, 0.8789], ["Hf", 0.9067, 0.0042, 0.5933], ["O", 0.9804, 0.0465, 0.9009], ["O", 0.2899, 0.4746, 0.8273], ["O", 0.0742, 0.3431, 0.3329], ["O", 0.9588, 0.7471, 0.2719], ["O", 0.2104, 0.8453, 0.4702], ["Tb", 0.4096, 0.7943, 0.2442], ["O", 0.2006, 0.0443, 0.9966], ["Hf", 0.094, 0.8545, 0.3341], ["O", 0.5945, 0.0253, 0.1617], ["O", 0.9208, 0.5432, 0.1461], ["Tb", 0.8507, 0.1874, 0.8623], ["O", 0.4097, 0.1257, 0.0723], ["O", 0.2052, 0.129, 0.4568], ["O", 0.831, 0.8261, 0.6692], ["O", 0.9517, 0.8747, 0.4636], ["O", 0.0625, 0.7295, 0.6673], ["Hf", 0.2407, 0.8646, 0.0183], ["O", 0.7993, 0.3892, 0.4923], ["O", 0.2014, 0.8878, 0.8281], ["O", 0.5804, 0.8158, 0.3524], ["O", 0.59, 0.1522, 0.3691], ["Hf", 0.2463, 0.0077, 0.5639], ["O", 0.8787, 0.6883, 0.9204], ["O", 0.2162, 0.6895, 0.9509], ["O", 0.6484, 0.8726, 0.9294], ["Hf", 0.7371, 0.1706, 0.1728], ["O", 0.8393, 0.5389, 0.6878], ["O", 0.1277, 0.2045, 0.1282], ["Hf", 0.1111, 0.3963, 0.7927], ["O", 0.7599, 0.6806, 0.4508], ["O", 0.1597, 0.4525, 0.6246], ["Tb", 0.6171, 0.6851, 0.0131], ["O", 0.9791, 0.2896, 0.7163], ["O", 0.218, 0.8176, 0.1982], ["O", 0.4882, 0.6133, 0.8733], ["O", 0.4052, 0.9813, 0.336], ["O", 0.9266, 0.1692, 0.4979], ["O", 0.3338, 0.2654, 0.2653], ["Hf", 0.5481, 0.6602, 0.4766], ["O", 0.6101, 0.57, 0.6267], ["O", 0.7306, 0.6914, 0.1746], ["O", 0.6883, 0.4994, 0.9811], ["O", 0.1985, 0.4283, 0.0567], ["Hf", 0.8964, 0.691, 0.5723], ["O", 0.3811, 0.6282, 0.3684], ["Hf", 0.5485, 0.9677, 0.4574], ["Hf", 0.6855, 0.4033, 0.6394], ["Tb", 0.7918, 0.8645, 0.3224], ["O", 0.8009, 0.0738, 0.3009], ["Hf", 0.1475, 0.0641, 0.8203], ["Tb", 0.0032, 0.369, 0.128], ["O", 0.0744, 0.0168, 0.2608], ["Hf", 0.5816, 0.3303, 0.9794], ["O", 0.4193, 0.8656, 0.0435], ["Hf", 0.2858, 0.2509, 0.0168], ["O", 0.4478, 0.2539, 0.8754], ["Hf", 0.0638, 0.7377, 0.8439], ["O", 0.0502, 0.8364, 0.0199], ["O", 0.7137, 0.3533, 0.8105], ["Hf", 0.5475, 0.0076, 0.9865], ["O", 0.0775, 0.0104, 0.6584], ["O", 0.4233, 0.3995, 0.0476], ["O", 0.4405, 0.628, 0.1216], ["O", 0.6436, 0.2162, 0.5997], ["O", 0.2888, 0.1299, 0.7051], ["O", 0.5476, 0.8222, 0.5778], ["Tb", 0.2004, 0.6418, 0.5395], ["O", 0.7995, 0.0549, 0.7265], ["O", 0.807, 0.3152, 0.2734], ["O", 0.4321, 0.0355, 0.5746], ["Hf", 0.7595, 0.1972, 0.4395], ["Tb", 0.7899, 0.5255, 0.3156], ["Hf", 0.846, 0.5035, 0.8677], ["O", 0.675, 0.1718, 0.9829], ["O", 0.8656, 0.9117, 0.1332], ["O", 0.5885, 0.2915, 0.1628], ["O", 0.4914, 0.3615, 0.6667], ["Tb", 0.4393, 0.4659, 0.2526]]}, "run_times": ["r²SCAN and HSE06 on the channel's crystal in our DFT code (4 atoms): 11 s on 16 vCPUs (Intel Xeon).", "melt, quench and vibrations of the glass with PET-MAD, 6 runs (97 atoms): 1,595 to 2,672 s each on 4 vCPUs (AMD EPYC).", "r²SCAN relaxation of the glass in our DFT code, 6 runs (97 atoms): 107 to 1,004 s each on 16 vCPUs (AMD EPYC, Intel Xeon).", "levels of the glass in our DFT code, once with HSE06 and twice with dielectric-dependent PBE0, 6 runs (97 atoms): 552 to 1,578 s each on 16 vCPUs (AMD EPYC, Intel Xeon).", "melt and quench of the insulator on the channel with PET-MAD, 10 runs (291 atoms): 1,401 to 2,386 s each on 16 vCPUs (AMD EPYC).", "r²SCAN relaxation of the stack in our DFT code, 10 runs (381 atoms): 451 to 1,040 s each on 16 vCPUs (AMD EPYC, Intel Xeon)."]}